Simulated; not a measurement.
{"step": "SiBrI3* → SiBrI2* + I*", "face": "C54-TiSi₂(131)", "about": "Part of a network of reactions for the thermal atomic layer deposition of TiSi2 on itself. The slab was cut from the crystal at rev-vdW-DF2's lattice (a = 4.805, b = 8.267, c = 8.541 Å), and is 7.5 Å thick, with its lowest 50% of atoms held and Si and Ti outermost. In rev-vdW-DF2 its surface energy is 10% above that of the lowest face that was tried, (111), at chemical potentials midway between those of the film's equilibria with its two neighbouring solids. In rev-vdW-DF2's tests of this slab with Cl, CO and an adatom, a finer k-mesh than the energies' moved an energy of adsorption by up to 0.01 eV (0.8%), a wider cell (where the site was the same) by 0.008 eV (0.5%), and more held layers by 0.01 eV (0.7%), where the percentages are of those energies' mean size. By rev-vdW-DF2's static energies this ending would take up more Si even at the film's Si-poor limit, so a lone fragment here binds to a face that would probably be partly covered. The film is taken to be this form of the crystal, though it may grow in another, or be amorphous.", "method": "Plane-wave PAW DFT in our DFT code. rev-vdW-DF2 made the structures and vibrations, from starts that learned potentials proposed, and r²SCAN+rVV10, optB88-vdW and RPBE are single points on those structures. optB88-vdW is close kin to rev-vdW-DF2, so their agreement shows little, and RPBE has no dispersion, so it binds large fragments too weakly. A star marks what is adsorbed. Each fragment is alone in its cell on a clean face, where a film that grows is crowded and rough. Energies are electronic, with no zero-point energy unless they say so. The slab is Ti24Si48, with its lowest 36 atoms held, in a cell of 1.11 nm² by 25 Å, with a dipole correction. Its k-mesh is 2×2 shifted for structures and 3×3 shifted for energies, which are extrapolated from a Gaussian smearing of 0.2 eV. Each energy had a search for lower electronic states. rev-vdW-DF2's also tested for a magnet, and the other methods have spin only where it found one. Wavenumbers are with the slab held still, so by the reduced mass the stretch of a bond to one of its atoms is too low, by up to about half where that atom is much the lighter. Reactants and products are each at their lowest found, and apart, from runs that aren't among those timed here. For a metal complex that any cycle doses, a whole silane, H2, O2, O3 and N2O, that is only among the forms in which it lands from the gas. Free molecules and solids were relaxed in rev-vdW-DF2 too, in cells and meshes of their own, and each method has one cutoff for them and the slab. Atoms count as bonded within 1.22 times the sum of their covalent radii plus 0.1 Å, and hollows of different stacking aren't told apart.", "search": "The learned potential PET-MAD began 18 scans and 40 guesses with the bonds half made, and refined the lowest, which it also tried at 24 other places. Another learned potential climbed from 32 copies of the lowest tops. DFT tried 4 of the lowest paths, and a lower one may exist. Moves between sites and conformers are taken to be faster than the step. One calculator jumped between all these structures, which is the likely cause of any warning on its trajectory's energy.", "known_errors": ["Against 15 barriers of small molecules on Ru, Rh, Ir and NiAl, derived from measurements (three are those of functionals that match molecular beams, one of them RPBE), the mean absolute error was 0.41 eV (46% of the mean size) in rev-vdW-DF2, 0.50 (55%) in r²SCAN+rVV10, 0.35 (39%) in optB88-vdW and 0.16 (18%) in RPBE. On average rev-vdW-DF2 put the 7 from the gas 0.56 eV (77%) too low, the 5 splittings on the surface 0.29 eV (31%) too low and the 3 recombinations 0.28 eV (22%) too high. In rev-vdW-DF2, 29 differences between them of over 0.2 eV (0.87 on average) were 58% off, and 86% had the right sign. So rev-vdW-DF2 missed our pass mark (0.2 eV and 25%, with differences under 50% off and 85% right in sign). RPBE met it. Trends between faces are barely tested. No measured case had a halogen, a precursor or a large ligand, or was on Mo or a silicide.", "A random 162 steps were searched again on PET-MAD alone, about three times as hard and from another seed. In rev-vdW-DF2 its top was over 0.1 eV lower (about 14% of a typical barrier) in 24, and that much higher in 11. Only 10 of the lower ones were converged saddles that lead to the products, and those were at most 0.5 eV lower.", "As a test of the program alone, VASP made r²SCAN+rVV10 single points on the same structures for 1099 steps of smaller fragments without spin. Its barriers differed from our DFT code's by a mean 0.004 eV (0.6% of their mean size), and by at most 0.03."], "outcome": "The top is a saddle that was converged on DFT's forces, with a negative curvature along its mode. DFT relaxations from its two sides gave the structures before and after it. Those could stop at 0.05 eV/Å, so either may be a shelf and no true minimum. The Si–I distance is already 3.24 Å in the minimum before this saddle, which is past what counts as a bond. ", "top_above_the_free_molecule_eV": {"rev-vdW-DF2": -3.18, "r²SCAN+rVV10": -3.02, "optB88-vdW": -3.15, "RPBE": -1.31, "range": "1.87 eV, 70% of their mean size (0.16 eV without RPBE)", "signs": "agree"}, "rates": {"about": "By transition-state theory, at kT/h over the highest in free energy of the top and the two sides, with no tunnelling, diffusion or count of equivalent paths. Where two fragments meet, a constant is per site, and is to be multiplied by both coverages. The adsorbate's atoms vibrate harmonically on a rigid slab, with imaginary modes and those under 50 cm⁻¹ raised to that, which understates the entropy of what is loosely bound.", "°C": [200, 300, 400], "backward": {"rev-vdW-DF2_zero_point_change_to_the_top_eV": -0.01, "rev-vdW-DF2_prefactor_over_the_top_at_300_°C_per_s": "1.9e+12", "log10_rate_constant_per_s": {"rev-vdW-DF2": [1.3, 3.3, 4.6], "r²SCAN+rVV10": [0.1, 2.2, 3.7], "optB88-vdW": [0.4, 2.5, 4.0], "RPBE": [-1.6, 0.8, 2.6], "range": [2.9, 2.5, 2.0], "range_without_RPBE": [1.2, 1.1, 0.9]}}}, "in_rev-vdW-DF2": {"apart": {"SiBrI2*": "Si to 1 Si and 2 Ti; I to 1 Ti (×2)", "I*": "I to 1 Ti"}, "along_the_path": {"before": {"eV_against_the_top_on_the_structures_mesh": 0.0, "parting_Si2–I5_Å": 3.24, "bonded": "Si to 1 Ti; I to 1 Ti; I to 1 Si and 1 Ti; I to 2 Ti"}, "top": {"eV_against_the_top_on_the_structures_mesh": 0.0, "parting_Si2–I5_Å": 3.27, "bonded": "Si to 1 Ti; I to 1 Ti; I to 1 Si and 1 Ti; I to 2 Ti"}, "after": {"eV_against_the_top_on_the_structures_mesh": -1.39, "parting_Si2–I5_Å": 4.24, "bonded": "Si to 3 Si and 2 Ti; I to 1 Ti; I to 2 Si and 1 Ti; I to 2 Ti"}}, "at_the_top": {"bonds_to_the_slab_Å": {"Si2–Ti(s)": [2.65], "I3–Ti(s)": [2.77], "I4–Si(s)": [2.79], "I4–Ti(s)": [2.94], "I5–Ti(s)": [2.9, 2.94]}, "own_bonds_Å": {"Br1–Si2": 2.29, "Si2–I3": 2.73, "Si2–I4": 3.07}, "bader_charge_e": -1.08, "bader_charges_e": {"Br1": -0.61, "Si2": 0.74, "I3": -0.41, "I4": -0.35, "I5": -0.45}, "work_function_eV": {"clean": 4.38, "with_it": 4.77}, "d_band_centre_of_the_bonded_atoms_when_clean_eV": 1.09, "largest_move_of_a_slab_atom_Å": 0.33, "wavenumbers_cm-1": "21i 33 34 46 53 66 75 78 81 91 103 108 115 204 357", "structure_Å": "Br1 0.00 0.00 4.32; Si2 0.77 0.04 2.16; I3 2.40 2.17 2.67; I4 3.37 -1.58 2.11; I5 -0.40 -3.01 2.13; Ti(s) -0.44 -1.01 0.04; Ti(s) 3.19 2.27 0.01; Ti(s) 4.15 -0.74 -0.60; Si(s) 1.97 -2.02 -0.27; Ti(s) 0.42 -3.97 -0.53"}}, "notes": ["SiBrI3* has no energy, as it relaxed to SiBrI2* + I*.", "Past the top further bonds part, to give SiBr* + 3 I*, so the path doesn't end at the equation's products, and any backward rate follows only from detailed balance."], "doubts": ["Some of these results are doubtful; see the notes after them."], "notes_on_the_results": {"doubts": ["On PET-MAD the molecule broke as it landed in 101 of 112 tries, so it probably also has a faster way to split than this one."]}, "run_times": ["a search for a fragment's poses with the learned potential PET-MAD (77 atoms): 946 s on 16 vCPUs (Intel Xeon).", "a search for a step's saddles with the learned potential PET-MAD (77 atoms): 1,404 s on 16 vCPUs (AMD EPYC).", "rev-vdW-DF2 search for a saddle and its ends in our DFT code, with the learned potential PET-MAD choosing the steps, 6 runs (77 atoms): 238 to 1,059 s each on 16 vCPUs (AMD EPYC, Intel Xeon).", "rev-vdW-DF2 relaxation of a slab in our DFT code (72 atoms): 31 s on 16 vCPUs (AMD EPYC).", "rev-vdW-DF2 single point on a slab in our DFT code, with a search for lower electronic states, 3 runs (72 to 77 atoms): 14 to 344 s each on 16 vCPUs (AMD EPYC).", "r²SCAN+rVV10 single point on a slab in our DFT code, with a search for lower electronic states, 2 runs (72 to 77 atoms): 104 to 152 s each on 16 vCPUs (AMD EPYC, Intel Xeon).", "optB88-vdW single point on a slab in our DFT code, with a search for lower electronic states, 2 runs (72 to 77 atoms): 31 to 49 s each on 16 vCPUs (AMD EPYC).", "RPBE single point on a slab in our DFT code, with a search for lower electronic states, 2 runs (72 to 77 atoms): 33 to 40 s each on 16 vCPUs (Intel Xeon).", "searches for saddles and their ends with a learned potential, and not DFT (77 atoms): 17 s on one shared H100.", "rev-vdW-DF2 force constants of an adsorbate by finite differences in our DFT code (77 atoms): 272 s on 16 vCPUs (AMD EPYC)."]}